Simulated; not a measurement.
{"formula": "Ca2Au2InGa3", "space_group": "Cm", "property": "optical response and colour of a metal", "method": {"name": "r²SCAN", "program": "our DFT code", "known_error": "In our tests on 21 metals, its reflectance near 633 nm missed the measured one by 4 percentage points in the median, but by 19 to 28 in copper, TiN and AuAl₂, and in an earlier test by 38 in VN."}, "notes": ["The spectrum is that of independent particles, without local fields or spin–orbit coupling. The free electrons' damping isn't calculated, but taken as 0.1 eV. The transitions between bands are smeared by 0.1 eV, and their lifetimes, which would smooth peaks and dips, are left out.", "A reflectance is a flat surface's at normal incidence, and the colour is that of its mirror reflection in daylight. They and ε are means over polarisations. The film is free-standing and has that mean ε, and the sunlight is AM1.5G. The sphere is far smaller than the wavelength, and a value for a range is a mean over photon energy. The dip is the lowest clear local minimum from 390 to 750 nm, and its place is only rough.", "r²SCAN puts the filled d bands of Au too high, so any transitions from them begin too low, in a true metal by some tenths of an eV.", "The lowest plasmon is taken as the first energy at which ε₁ rises through zero with an ε₂ under 2, or under 5 if that zero is sharp. The strongest peak of energy loss can lie far higher. Over 8 eV ε₁ often grazes zero, so the plasmon can be many eV wide, and another zero could have counted. Its energy hasn't been tested against measurement."], "values": {"unscreened_plasma_energy_of_free_electrons_eV": 4.71, "least_unscreened_plasma_energy_over_polarisations_eV": 4.29, "polarisation_of_plasmon_and_onset": "in the direction in which the crystal conducts best", "lowest_plasmon_eV": 12.19, "interband_onset_eV": null, "reflectance_percent": {"450 nm": 58, "550 nm": 56, "633 nm": 56, "650 nm": 56}, "permittivity_at_633_nm": {"ε1": -2.7, "ε2": 21}, "dip_in_reflectance": {"wavelength_nm": 700, "reflectance_percent": 55}, "interband_ε2": {"0.5 eV": 31, "0.75 eV": 39, "1 eV": 33, "1.25 eV": 30, "1.5 eV": 25, "2 eV": 20, "3 eV": 15, "5 eV": 5.2}, "plasmonic_quality_−ε1/ε2_at_633_nm": 0.13, "colour_CIELAB": {"L*": 80, "a*": 1, "b*": -2, "C*": 2}, "sunlight_absorbed_by_an_opaque_piece_percent": 39, "daylight_through_a_10_nm_film_percent": 23, "width_of_hyperbolic_range_eV": 0.0, "absorption_of_a_small_sphere_in_water_um2_per_um3": {"400 to 700 nm": 13, "700 to 1350 nm": 5.9}, "mean_interband_ε2_from_800_to_2500_nm": 32}, "structure": {"cell": {"a": 10.442, "b": 4.509, "c": 6.995, "beta": 91.2}, "sites": [["Ca", "2a", 0, 0, 0], ["Ca", "2a", 0.1717, 0, 0.5258], ["Au", "2a", 0.2869, 0, 0.006], ["Au", "2a", 0.8776, 0, 0.5388], ["In", "2a", 0.4611, 0, 0.32], ["Ga", "2a", 0.4586, 0, 0.7173], ["Ga", "2a", 0.7075, 0, 0.8293], ["Ga", "2a", 0.7255, 0, 0.2138]], "relaxed_in": "r²SCAN", "starting_structure": "a calculated one from the Open Quantum Materials Database"}, "ground_state": {"method": "r²SCAN", "program": "our DFT code", "energy_above_hull_meV_per_atom": 16, "magnetic_order": "none"}, "repeats": [{"of": "a metal's optical spectrum", "report": ["Where the record gives no value, any figure that this repeat has for it isn't a value either.", "Optical spectrum by independent particles, in VASP with r²SCAN, on the structure that r²SCAN relaxed in our DFT code, without local fields or spin–orbit coupling. It takes from our DFT code what the highest bands add to ε₁. The free electrons' damping isn't calculated, but taken as 0.1 eV. VASP smears the transitions by 0.25 eV, against 0.1 in our DFT code, so more of the lowest ones' absorption can show at 0.5 eV.", "The free electrons' plasma energy is 4.63 eV (4.9 along b, 4.6 at 28° from a and 4.3 at 26° from c). The plasmon is given for light polarised in the direction in which the crystal conducts best. That polarisation's ε₁ first rises through zero at 1.53 eV, but with an ε₂ of 13 that is too damped to count as a plasmon. The lowest zero that is sharp, or has little loss, is the plasmon at 12.28 eV.", "The transitions between bands give a mean ε₂ of 35 at 0.5 eV, 35 at 1 eV, 19 at 2 eV, 15 at 3 eV and 5.3 at 5 eV. For light polarised in the direction in which the crystal conducts best, their ε₂ is already over 1 at 0.3 eV, the lowest energy that is looked at, so no onset is given. A clear window, in which it stays under 1 just above the plasmon, is looked for only where the plasmon lies under 5 eV.", "At 633 nm (1.96 eV) the mean ε is −1.7 + 20i, so that −ε₁/ε₂ is 0.09, and a flat surface reflects 55%, as a mean over polarisations. By axis, ε is −8.3 + 25i at 13° from a, −4.7 + 22i at 14° from c and 7.8 + 13i along b. With the polarisation, the reflectance runs from 41 to 64%, a contrast of 23 points.", "It reflects 58% at 450 nm, 56% at 550 nm and 55% at 650 nm, with a dip to 55% at 667 nm. In daylight that is a lightness L* of 80, with a* = 0 (red is positive and green negative) and b* = −2 (yellow is positive and blue negative), for a chroma of 2.", "An opaque piece absorbs 40% of sunlight (AM1.5G), and a free film 10 nm thick, with its ε averaged over directions, would pass 23% of daylight.", "A sphere of it in water, far smaller than the wavelength, has a cross-section for absorption, in μm² for each μm³, of 14 from 400 to 700 nm and 5.7 from 700 to 1350 nm, as means over photon energy. It has no strong, clear peak between 0.5 and 5 eV, but rises to 101 by 5 eV. The sphere's plasmon needs ε₁ near −3.5 and a small ε₂.", "From 800 to 2500 nm the transitions between bands give a mean ε₂ of 32. Within that range their ε₂ is 35 at 0.5 eV, 35 at 0.75 eV, 35 at 1 eV, 31 at 1.25 eV and 25 at 1.5 eV.", "From 1.53 eV to 2.76 eV, ε₁ is negative for one polarisation and positive for another, and that is the widest of several such stretches. But to count as hyperbolic it has to be larger in size than ε₂ in both, and no such range is 0.05 eV wide. Within that stretch it comes nearest at 2.36 eV, where ε is −8.2 + 19i at 17° from a and 8.5 + 19i along b.", "These values are from the mean of the spectra on several k-meshes, whose plasma energies are 4.4, 4.7 and 4.8 eV."]}], "notes_on_the_results": {"notes": ["The free electrons' plasma energy is 4.71 eV (5.2 along b, 4.6 at 45° from a and 4.3 at 43° from c). The plasmon is given for light polarised in the direction in which the crystal conducts best. That polarisation's ε₁ first rises through zero at 1.55 eV, but with an ε₂ of 12 that is too damped to count as a plasmon. The lowest zero that is sharp, or has little loss, is the plasmon at 12.19 eV.", "Up to 8 eV, the mean ε₂ of the transitions between bands has a local peak of 39 at 0.8 eV. For light polarised in the direction in which the crystal conducts best, the ε₂ of the transitions between bands is already over 1 at 0.3 eV, the lowest energy that is looked at, so no onset is given. A clear window, in which it stays under 1 just above the plasmon, is looked for only where the plasmon lies under 5 eV.", "At 633 nm, by axis, ε is −9.4 + 25i at 25° from a, −6.4 + 23i at 26° from c and 7.8 + 13i along b. Depending on the polarisation, the reflectance runs from 41 to 65%, a contrast of 24 points.", "The absorption of a small sphere of it in water has no strong, clear peak between 0.5 and 5 eV, but rises to 102 μm² per μm³ by 5 eV. The sphere's plasmon needs ε₁ near −3.5 and a small ε₂.", "From 1.56 eV to 2.80 eV, ε₁ is negative for one polarisation and positive for another, and that is the widest of several such stretches. But to count as hyperbolic it has to be larger in size than ε₂ in both, and no such range is 0.05 eV wide. Within that stretch it comes nearest at 2.34 eV, where ε is −8.9 + 19i at 18° from a and 8.8 + 19i along b."]}, "run_times": {"this_property": ["Our DFT code, r²SCAN single point with independent-particle optics (8 atoms, 400 k-points, 200-point k-mesh for the optics, 114 bands, k·p interpolation between the k-points): 2.6 min on 4 vCPUs (AMD EPYC)."]}}